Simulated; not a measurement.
{"formula": "AgPdV2S4", "space_group": "P-3m1", "property": "plasma frequency and Fermi velocity", "method": {"name": "r²SCAN", "program": "The DFT code and BoltzTraP2 26.3.1", "known_error": "In our tests on 28 metals, its plasma frequencies missed the measured ones by 13% in the median and were mostly too high, most of all in the magnets Fe and FeSn, at 1.7 and 2.6 times the measured."}, "notes": ["BoltzTraP2 interpolated the bands from 644 irreducible k-points. The sums over the Fermi surface are at 300 K, without spin–orbit coupling, averaged over magnetic domains. The plasma frequency is Drude's, unscreened. All electrons are taken to have one mean free path λ, which isn't calculated. Correlations that make electrons heavier are left out.", "These are the figures of the magnetic order that is given, and can change much with that order.", "The remaining notes are on the crystal's structure and ground state.", "Without a U, r²SCAN can turn an insulating sulfide or selenide with moments into a metal, as r²SCAN did GaV₄S₈ in our tests, though most such metals had no gap in HSE06 either.", "r²SCAN can give a metal moments that are too large, or that the real one lacks, and can choose the wrong order."], "caution": "The crystal's structure or ground state is in some doubt; see the notes after the results.", "values": {"plasma_frequency_eV": 1.89, "rms_fermi_velocity_1e5_m_per_s": 2.28, "resistivity_times_mean_free_path_1e-16_ohm_m2": 35.4, "lowest_plasma_frequency_eV": 0.73, "highest_plasma_frequency_eV": 2.25, "resistivity_times_mean_free_path_along_best_axis_1e-16_ohm_m2": 25.5, "resistivity_times_mean_free_path_along_worst_axis_1e-16_ohm_m2": 159}, "structure": {"cell": {"a": 3.185, "c": 15.158}, "sites": [["Ag", "1a", 0, 0, 0], ["Pd", "1b", 0, 0, 0.5], ["V", "2d", "1/3", "2/3", 0.2538], ["S", "2c", 0, 0, 0.1586], ["S", "2c", 0, 0, 0.3493]], "relaxed_in": "r²SCAN", "starting_structure": "a calculated one from the Open Quantum Materials Database"}, "ground_state": {"method": "r²SCAN", "program": "dft", "energy_above_hull_meV_per_atom": 78, "magnetic_order": "antiferromagnetic", "kind_of_order_is_decided_in_this_method": false}, "notes_on_the_results": {"notes": ["The plasma frequency is 2.25 eV in the ab plane and 0.73 along c, with a root mean square of 1.89. On their own k-mesh, these sums have 0.43 states per eV and atom at the Fermi level.", "The resistivity times λ is 25.5 × 10⁻¹⁶ Ω m² in the ab plane and 159 along c, with a harmonic mean of 35.4.", "The remaining notes are on the crystal's structure and ground state.", "The magnetic order is undecided, since the lowest states are too close to rank with confidence.", "In its magnetic order, a distortion shifts atoms by up to 0.02 Å, which is averaged out in the structure that is given."]}, "run_times": {"this_property": ["r²SCAN single point with band energies, 6 runs (16 atoms, 512 k-points, spin-polarised): from 58 s (bands at 112 k-points) to 1.7 min (bands at 320 k-points) on 16 vCPUs (AMD EPYC), summing to 9.3 min.", "BoltzTraP2, band interpolation and Boltzmann transport, 3 runs (16 atoms): from 5 s (12 bands, 112 irreducible k-points) to 7 s (14 bands, 644 irreducible k-points) on 4 vCPUs, summing to 17 s.", "Together these used 2.5 vCPU-hours."]}}